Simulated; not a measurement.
{"formula": "EuTc(PO4)2", "space_group": "C2/m", "property": "Mössbauer parameters", "of": {"nucleus": "151Eu"}, "method": {"name": "r²SCAN", "program": "dft", "known_error": "In our tests its isomer shifts missed 26 measured ones by 1.3 mm/s on average, of a range of 14."}, "notes": ["The parameters are for atoms at rest. Velocities are for the γ ray of 21.54 keV. The coupling is eQVzz, for the ground level's tabulated quadrupole moment Q of +903 mb (Stone, IAEA, INDC(NDS)-0833, 2021).", "The isomer shift is against EuF₃, from the density at the nucleus by a straight line that is fitted to the measured shifts of 26 sites. It spreads the shifts of Eu(II) about half as widely again as they are measured. For Eu(III) it has held only in oxides and a fluoride. Beside Cl and Br, r²SCAN left that ion partly divalent, and its shift 4 mm/s too low. We haven't compared this nucleus's calculated couplings with measured ones.", "Spin–orbit coupling is left out, which can move the gradients at and beside Eu. In our tests it moved some heavy elements' by next to nothing, and Bi's in Bi₂Se₃ by over half.", "The gradients are those of the magnetic state, whose order, uneven filling of the orbitals or slight distortion can give a site a gradient or an asymmetry that the structure's symmetry forbids.", "In a metal, Eu that is really trivalent or of intermediate valence can come out too nearly divalent, with a shift that is several mm/s too low.", "The remaining notes are on the crystal's structure and ground state.", "r²SCAN can make the volume of a compound of divalent Eu 5% too small.", "r²SCAN can give a metal moments that are too large, or that the real one lacks, and can choose the wrong order."], "caution": "The crystal's structure or ground state is in some doubt; see the notes after the results.", "structure": {"cell": {"a": 8.013, "b": 5.269, "c": 7.254, "beta": 93.06}, "sites": [["Eu", "2a", 0, 0, 0], ["Tc", "2c", 0, 0, 0.5], ["P", "4i", 0.3677, 0, 0.7209], ["O", "4i", 0.2438, 0, 0.5542], ["O", "4i", 0.2967, 0, 0.91], ["O", "8j", 0.0205, 0.2587, 0.2925]], "relaxed_in": "r²SCAN", "starting_structure": "a calculated one from the Open Quantum Materials Database"}, "values": {"sites": {"Eu": {"isomer_shift_mm_per_s": -10.0, "quadrupole_coupling_mm_per_s": -21.3, "Vzz_1e21_V_per_m2": -16.9, "asymmetry": 0.68, "Vzz_axis": "at 47° to its shortest bond (to O)"}}}, "ground_state": {"method": "r²SCAN", "program": "dft", "energy_above_hull_meV_per_atom": 0, "magnetic_order": "ferrimagnetic", "kind_of_order_is_decided_in_this_method": false}, "notes_on_the_results": {"notes": ["No hyperfine field is given, since in our tests at Eu and Gd its contact part was 3 to 8 times the whole measured field.", "The remaining notes are on the crystal's structure and ground state.", "The magnetic order is undecided, since the lowest states are too close to rank with confidence.", "r²SCAN puts europium's filled 4f states too high, which often closes a gap, and then makes its magnetic order unreliable. In that functional the crystal's electrons nearly fill whole bands, so the real one may well be a semiconductor."]}, "run_times": {"this_property": ["r²SCAN single point with electric field gradients, 2 runs (12 atoms, spin-polarised): 94 s (1,280 k-points) and 1.8 min (576 k-points) on 16 vCPUs."]}}